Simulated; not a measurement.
{"formula": "K2HgCl2F2", "space_group": "Pbam", "property": "effective masses", "method": {"name": "r²SCAN without spin–orbit coupling or phonons, as the bare bands' conductivity masses, averaged over each edge's carriers at 300 K", "program": "The DFT code and BoltzTraP2 26.3.1", "known_error": "In our tests against HSE06 with spin–orbit coupling, r²SCAN's mean masses were 8% off for the electrons of 12 semiconductors and 13% off for the holes of nine, which were mostly too light."}, "notes": ["A carrier's mass is the harmonic mean over directions.", "The distance to the next band is the least at one k-point, among the states within 0.1 eV of the edge.", "Spin–orbit coupling on its heavy atoms can change the masses markedly.", "Values are capped at 50 mₑ. A heavier mass is only rough, and the interpolation's noise can make it far too light.", "The remaining notes are on the crystal's structure and ground state.", "The gap of a halide in r²SCAN is typically 25 to 35% too narrow, by our tests."], "caution": "The crystal's structure or ground state is in some doubt; see the notes after the results.", "values": {"electron_mass_mₑ": 0.61, "electron_masses_by_direction_mₑ": {"along c": 0.48, "along a": 0.58, "along b": 0.92}, "electron_density_of_states_mass_mₑ": 0.62, "effective_density_of_conduction_states_at_300_K_per_cm3": 1.2e+19, "conduction_bottom_at": "Γ", "distance_to_the_next_conduction_band_eV": 0.31, "hole_mass_mₑ": 1.8, "hole_masses_by_direction_mₑ": {"along c": 0.7, "along a": 3.9, "along b": "over 50"}, "hole_density_of_states_mass_mₑ": 5.2, "effective_density_of_valence_states_at_300_K_per_cm3": 3e+20, "valence_top_at": "Γ", "distance_to_the_next_valence_band_eV": 0.0}, "structure": {"cell": {"a": 7.023, "b": 11.944, "c": 3.78}, "sites": [["K", "4g", 0.1202, 0.2915, 0], ["Hg", "2b", 0, 0, 0.5], ["Cl", "4g", 0.2448, 0.5445, 0], ["F", "4h", 0.0995, 0.8118, 0.5]], "relaxed_in": "r²SCAN", "starting_structure": "a calculated one, made by putting other elements into a structure from the Materials Project or the Crystallography Open Database and relaxing it with the learned potential PET-OMat"}, "ground_state": {"method": "r²SCAN", "program": "dft", "energy_above_hull_meV_per_atom": 6, "magnetic_order": "none"}, "notes_on_the_results": {"notes": ["Holes, whose edge lies at Γ: 0.70 mₑ along c, 3.91 along a and 7400 along b, with a harmonic mean of 1.79. Their density-of-states mass, with all bands and valleys, is 5.18 mₑ. Two bands meet at the edge, to within 5 meV.", "The remaining notes are on the crystal's structure and ground state.", "The crystal lies 6 meV per atom above another structure of this formula, one from Alexandria in space group I4/mmm."]}, "run_times": {"this_property": ["r²SCAN single point with band energies, 3 runs (14 atoms, 30 k-points): from 5 s (bands at 1 k-point) to 10 s (bands at 40 k-points) on 4 vCPUs (AMD EPYC), summing to 23 s.", "r²SCAN single point with band energies, 4 runs (14 atoms, 30 k-points): from 8 s (bands at 156 k-points) to 32 s (bands at 320 k-points) on 16 vCPUs, summing to 59 s.", "BoltzTraP2, band interpolation and Boltzmann transport (14 atoms, 6 bands, 427 irreducible k-points): 12 s on 4 vCPUs (AMD EPYC).", "Together these used 18 vCPU-minutes."]}}